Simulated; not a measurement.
{"step": "Ni(CO)2* → Ni(CO)* + CO*", "face": "Ni(111)", "about": "Part of a network of reactions for the thermal atomic layer deposition of Ni on itself. The slab was cut from the crystal at rev-vdW-DF2's lattice (a = 3.497 Å), and is 6.1 Å thick, with its lowest 50% of atoms held. It's a magnet in rev-vdW-DF2, with up to 0.7 μB on an atom, and the learned potentials that proposed its structures take no spin. In rev-vdW-DF2's tests of this slab with Cl, CO and an adatom, a finer k-mesh than the energies' moved an energy of adsorption by up to 0.01 eV (0.8%), a wider cell (where the site was the same) by 0.007 eV (0.4%), and more held layers by 0.01 eV (0.6%), where the percentages are of those energies' mean size. r²SCAN+rVV10 makes the clean slab a stronger magnet than rev-vdW-DF2 does (0.81 μB an atom against 0.65), and can stand apart on it: counted from CH₄ and H₂, it puts a C atom 0.48 eV higher, against at most 0.13 on the pure metals without spin.", "method": "Plane-wave PAW DFT in our DFT code. rev-vdW-DF2 made the structures and vibrations, from starts that learned potentials proposed, and r²SCAN+rVV10, optB88-vdW and RPBE are single points on those structures. optB88-vdW is close kin to rev-vdW-DF2, so their agreement shows little, and RPBE has no dispersion, so it binds large fragments too weakly. A star marks what is adsorbed. Each fragment is alone in its cell on a clean face, where a film that grows is crowded and rough. Energies are electronic, with no zero-point energy unless they say so. The slab is Ni64, with its lowest 32 atoms held, in a cell of 0.85 nm² by 22.5 Å, with a dipole correction. Its k-mesh is 2×2 shifted for structures and 3×3 shifted for energies, which are extrapolated from a Gaussian smearing of 0.2 eV. Each energy had a search for lower electronic states. rev-vdW-DF2's also tested for a magnet, and the other methods have spin only where it found one. Wavenumbers are with the slab held still, so by the reduced mass the stretch of a bond to one of its atoms is too low, by up to about half where that atom is much the lighter. Reactants and products are each at their lowest found, and apart, from runs that aren't among those timed here. Atoms count as bonded within 1.22 times the sum of their covalent radii plus 0.1 Å, and hollows of different stacking aren't told apart.", "search": "The learned potential PET-MAD began 18 scans and 40 guesses with the bonds half made, and refined the lowest, which it also tried at 24 other places. Another learned potential climbed from 32 copies of the lowest tops. DFT tried 3 of the lowest paths, and a lower one may exist. Moves between sites and conformers are taken to be faster than the step. One calculator jumped between all these structures, which is the likely cause of any warning on its trajectory's energy.", "known_errors": ["Against 15 barriers of small molecules on Ru, Rh, Ir and NiAl, derived from measurements (three are those of functionals that match molecular beams, one of them RPBE), the mean absolute error was 0.41 eV (46% of the mean size) in rev-vdW-DF2, 0.50 (55%) in r²SCAN+rVV10, 0.35 (39%) in optB88-vdW and 0.16 (18%) in RPBE. On average rev-vdW-DF2 put the 7 from the gas 0.56 eV (77%) too low, the 5 splittings on the surface 0.29 eV (31%) too low and the 3 recombinations 0.28 eV (22%) too high. In rev-vdW-DF2, 29 differences between them of over 0.2 eV (0.87 on average) were 58% off, and 86% had the right sign. So rev-vdW-DF2 missed our pass mark (0.2 eV and 25%, with differences under 50% off and 85% right in sign). RPBE met it. Trends between faces are barely tested. No measured case had a halogen, a precursor or a large ligand, or was on Mo or a silicide.", "In all 26 whole reactions that were checked against tabulated enthalpies (of metal halides, carbonyls and RuO₄), all four methods put the way from the gaseous precursor to the film too far uphill, by a mean 1.6 to 1.9 eV a molecule (47% to 57% of the mean size). Their spread doesn't show this error, and how it's shared among the steps is unknown.", "A random 162 steps were searched again on PET-MAD alone, about three times as hard and from another seed. In rev-vdW-DF2 its top was over 0.1 eV lower (about 14% of a typical barrier) in 24, and that much higher in 11. Only 10 of the lower ones were converged saddles that lead to the products, and those were at most 0.5 eV lower.", "As a test of the program alone, VASP made r²SCAN+rVV10 single points on the same structures for 1099 steps of smaller fragments without spin. Its barriers differed from our DFT code's by a mean 0.004 eV (0.6% of their mean size), and by at most 0.03."], "outcome": "The top is a saddle that was converged on DFT's forces, with a negative curvature along its mode. DFT relaxations from its two sides gave the structures before and after it. Those could stop at 0.05 eV/Å, so either may be a shelf and no true minimum.", "top_above_the_reactants_eV": {"rev-vdW-DF2": 0.24, "r²SCAN+rVV10": 0.2, "optB88-vdW": 0.17, "RPBE": 0.18, "range": "0.07 eV, 35% of their mean size (0.07 eV without RPBE)"}, "reaction_energy_eV": {"rev-vdW-DF2": 0.11, "r²SCAN+rVV10": 0.1, "optB88-vdW": 0.04, "RPBE": 0.01, "range": "0.10 eV, of values near zero (0.07 eV without RPBE)", "signs": "too near zero to tell"}, "rates": {"about": "By transition-state theory, at kT/h over the highest in free energy of the top and the two sides, with no tunnelling, diffusion or count of equivalent paths. Where two fragments meet, a constant is per site, and is to be multiplied by both coverages. The adsorbate's atoms vibrate harmonically on a rigid slab, with imaginary modes and those under 50 cm⁻¹ raised to that, which understates the entropy of what is loosely bound.", "°C": [200, 300, 400], "forward": {"rev-vdW-DF2_zero_point_change_to_the_top_eV": 0.0, "rev-vdW-DF2_prefactor_over_the_top_at_300_°C_per_s": "2.2e+12", "log10_rate_constant_per_s": {"rev-vdW-DF2": [9.8, 10.3, 10.6], "r²SCAN+rVV10": [10.2, 10.6, 10.9], "optB88-vdW": [10.5, 10.8, 11.1], "RPBE": [10.4, 10.8, 11.0], "range": [0.7, 0.5, 0.5], "range_without_RPBE": [0.7, 0.5, 0.5]}}, "backward": {"rev-vdW-DF2_zero_point_change_to_the_top_eV": 0.0, "rev-vdW-DF2_prefactor_over_the_top_at_300_°C_per_s": "2.1e+12", "log10_rate_constant_per_s": {"rev-vdW-DF2": [11.0, 11.2, 11.4], "r²SCAN+rVV10": [11.3, 11.5, 11.6], "optB88-vdW": [10.9, 11.2, 11.4], "RPBE": [10.6, 10.9, 11.1], "range": [0.7, 0.6, 0.5], "range_without_RPBE": [0.4, 0.3, 0.2]}}}, "in_rev-vdW-DF2": {"apart": {"Ni(CO)2*": "Ni to 3 Ni; C to 3 Ni (×2)", "Ni(CO)*": "Ni to 3 Ni; C to 3 Ni", "CO*": "C to 3 Ni"}, "along_the_path": {"before": {"eV_against_the_top_on_the_structures_mesh": -0.09, "parting_Ni1–O3_Å": 2.06, "bonded": "Ni to 3 Ni; C to 3 Ni (×2)"}, "top": {"eV_against_the_top_on_the_structures_mesh": 0.0, "parting_Ni1–O3_Å": 3.23, "bonded": "Ni to 3 Ni; C to 3 Ni (×2)"}, "after": {"eV_against_the_top_on_the_structures_mesh": -0.07, "parting_Ni1–O3_Å": 3.86, "bonded": "Ni to 3 Ni; C to 3 Ni (×2)"}}, "at_the_top": {"bonds_to_the_slab_Å": {"Ni1–Ni(s)": [2.25, 2.33, 2.62], "C2–Ni(s)": [1.92, 1.95, 1.95], "C4–Ni(s)": [1.9, 1.92, 1.94]}, "own_bonds_Å": {"C2–O3": 1.19, "Ni1–O5": 2.05, "C4–O5": 1.23}, "bader_charge_e": -0.6, "bader_charges_e": {"Ni1": 0.37, "C2": 0.64, "O3": -1.05, "C4": 0.51, "O5": -1.07}, "work_function_eV": {"clean": 5.33, "with_it": 5.5}, "d_band_centre_of_the_bonded_atoms_when_clean_eV": -1.46, "moment_of_the_cell_μB": {"clean": 41.45, "with_it": 39.7}, "largest_move_of_a_slab_atom_Å": 0.14, "wavenumbers_cm-1": "39i 129 140 147 169 206 231 289 305 324 342 351 385 1494 1733", "structure_Å": "Ni1 0.00 0.00 1.82; C2 1.71 -2.62 1.40; O3 1.69 -2.64 2.59; C4 1.62 1.69 1.31; O5 1.35 1.40 2.48; Ni(s) -0.85 -1.17 0.00; Ni(s) 0.46 1.06 -0.11; Ni(s) 1.64 -1.14 0.13; Ni(s) 0.45 -3.29 0.07; Ni(s) 2.92 -3.27 0.07; Ni(s) 2.93 1.02 0.09; Ni(s) 1.70 3.16 0.12"}}, "run_times": ["a search for a fragment's poses with the learned potential PET-MAD (69 atoms): 562 s on 16 vCPUs (AMD EPYC).", "a search for a step's saddles with the learned potential PET-MAD (69 atoms): 1,220 s on 16 vCPUs (AMD EPYC).", "rev-vdW-DF2 search for a saddle and its ends in our DFT code, with the learned potential PET-MAD choosing the steps, 3 runs (69 atoms): 243 to 6,256 s each on 16 vCPUs (AMD EPYC, Intel Xeon).", "rev-vdW-DF2 relaxation of a slab in our DFT code (64 atoms): 78 s on 16 vCPUs (AMD EPYC).", "rev-vdW-DF2 single point on a slab in our DFT code, with a search for lower electronic states, 3 runs (64 to 69 atoms): 145 to 538 s each on 16 vCPUs (AMD EPYC, Intel Xeon).", "r²SCAN+rVV10 single point on a slab in our DFT code, with a search for lower electronic states, 2 runs (64 to 69 atoms): 550 to 625 s each on 16 vCPUs (AMD EPYC, Intel Xeon).", "optB88-vdW single point on a slab in our DFT code, with a search for lower electronic states, 2 runs (64 to 69 atoms): 129 to 158 s each on 16 vCPUs (AMD EPYC).", "RPBE single point on a slab in our DFT code, with a search for lower electronic states, 2 runs (64 to 69 atoms): 316 to 335 s each on 16 vCPUs (AMD EPYC, Intel Xeon).", "searches for saddles and their ends with a learned potential, and not DFT (69 atoms): 22 s on one shared H100.", "rev-vdW-DF2 force constants of an adsorbate by finite differences in our DFT code (69 atoms): 2,618 s on 16 vCPUs (Intel Xeon)."]}